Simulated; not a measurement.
{"formula": "C6H18B10O2", "space_group": "P-1", "property": "band gap under pressure", "method": {"name": "r²SCAN+rVV10, from cells of slightly less and more volume with the shape and atoms relaxed, at 0 K", "program": "dft", "known_error": "In our tests of r²SCAN on nine mostly stiff crystals without moments, the gap's dE/d ln V was on average 1.0 eV from the measured one and its dE/dP 7 meV per GPa, though a soft crystal's error per GPa can be many times that."}, "notes": ["Its molecules, chains or layers are only weakly bound to one another, so the modulus, and any slope per GPa, is rough.", "The remaining notes are on the crystal's structure and ground state.", "In a crystal of molecules, the gap in r²SCAN+rVV10 was typically 35 to 45% narrower than by G₀W₀ in our tests."], "caution": "Some of these results are doubtful; see the notes after them.", "structure": {"cell": {"a": 7.04, "b": 7.424, "c": 11.699, "alpha": 84.46, "beta": 87.66, "gamma": 89.17}, "sites": [["C", "2i", 0.0276, 0.1887, 0.3685], ["C", "2i", 0.096, 0.6667, 0.6916], ["C", "2i", 0.2643, 0.9916, 0.0889], ["C", "2i", 0.3288, 0.6726, 0.6615], ["C", "2i", 0.376, 0.8793, 0.1761], ["C", "2i", 0.4049, 0.8208, 0.5751], ["H", "2i", 0.0455, 0.2138, 0.4577], ["H", "2i", 0.0328, 0.9452, 0.634], ["H", "2i", 0.0841, 0.3554, 0.1209], ["H", "2i", 0.0675, 0.2472, 0.909], ["H", "2i", 0.1331, 0.5837, 0.31], ["H", "2i", 0.167, 0.1876, 0.3245], ["H", "2i", 0.134, 0.0408, 0.1289], ["H", "2i", 0.1694, 0.5255, 0.5108], ["H", "2i", 0.2327, 0.9155, 0.017], ["H", "2i", 0.2216, 0.1682, 0.6699], ["H", "2i", 0.2448, 0.8868, 0.8072], ["H", "2i", 0.3064, 0.5503, 0.9869], ["H", "2i", 0.3139, 0.8441, 0.5018], ["H", "2i", 0.3495, 0.1083, 0.055], ["H", "2i", 0.4226, 0.9455, 0.6151], ["H", "2i", 0.3997, 0.3362, 0.2089], ["H", "2i", 0.4486, 0.5627, 0.3988], ["H", "2i", 0.4562, 0.2218, 0.458], ["B", "2i", 0.0213, 0.449, 0.7181], ["B", "2i", 0.051, 0.5859, 0.8316], ["B", "2i", 0.1375, 0.3606, 0.8428], ["B", "2i", 0.1978, 0.5081, 0.6099], ["B", "2i", 0.228, 0.313, 0.7044], ["B", "2i", 0.2436, 0.7311, 0.793], ["B", "2i", 0.2762, 0.5372, 0.8891], ["B", "2i", 0.3872, 0.3663, 0.811], ["B", "2i", 0.4227, 0.4594, 0.6662], ["B", "2i", 0.451, 0.5982, 0.7791], ["O", "2i", 0.3707, 0.8981, 0.2781], ["O", "2i", 0.4872, 0.7577, 0.1275]], "relaxed_in": "r²SCAN+rVV10", "starting_structure": "a measured one from the Crystallography Open Database"}, "values": {"gap_slope_with_pressure_meV_per_GPa": -34.7, "gap_slope_with_log_volume_eV": 0.39, "least_direct_gap_slope_with_log_volume_eV": 0.23, "hydrostatic_bulk_modulus_GPa": 11.2}, "ground_state": {"method": "r²SCAN+rVV10", "program": "dft", "energy_above_hull_meV_per_atom": 174, "band_gap_eV": 5.42, "magnetic_order": "none"}, "notes_on_the_results": {"notes": ["With 2% less and more volume (steps of 0.02 in ln V), and the shape and atoms relaxed, the pressure changes by +0.24 and −0.20 GPa, which is a bulk modulus of 11.2 GPa. Each 1% of volume changes a by 0.38%, b by 0.28% and c by 0.35%, and the angles too.", "The r²SCAN+rVV10 gap changes by −8 meV when squeezed and by +7 meV when stretched, so dE/d ln V is 0.39 eV and dE/dP is −34.7 meV per GPa.", "The least direct gap changes by −5 meV when squeezed and by +4 meV when stretched, so its dE/d ln V is 0.23 eV and its dE/dP is −20.9 meV per GPa.", "A slope of under 1 eV in the volume is within the method's error, so even its sign is unsure.", "The remaining notes are on the crystal's structure and ground state.", "Its volume ends 9% smaller than in the measured structure from which it began. The calculation leaves out thermal and zero-point expansion."]}, "run_times": {"this_property": ["r²SCAN+rVV10 relaxation in a fixed cell, 11 runs (72 atoms, 72 k-points): from 36 s (1 step) to 2.8 min (8 steps) on 16 vCPUs (Intel Xeon), summing to 19 min.", "r²SCAN+rVV10 single point with band energies, 3 runs (72 atoms, 18 k-points): from 30 s (bands at 38 k-points) to 93 s (bands at 53 k-points) on 16 vCPUs (Intel Xeon), summing to 2.7 min.", "Together these used 5.7 vCPU-hours."]}}